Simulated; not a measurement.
{"formula": "ZnS", "space_group": "P6_3mc", "property": "point defect", "of": {"defect": "interstitial S"}, "method": {"name": "r²SCAN supercell at one k-point, searched from several starting structures in PBEsol, corrected for its size, and set against HSE06's band edges", "program": "VASP 6.6.1, with our DFT code for the band edges and the permittivity, and pydefect 0.10.1 for the correction", "known_error": "This sort of defect wasn't checked systematically, but donors' levels deeper than 0.1 eV were 0.4 eV from measured ones on average, and anion vacancies' 0.6 eV; formation energies were 0.5 eV off for Schottky and Frenkel pairs, nearly all in halides, and a like calculation of neutral oxygen vacancies was 0.8 eV off."}, "notes": ["Charges from +2 to −2 were calculated, in a supercell of 180 atoms whose images lie 11.4 Å apart. There, at one mean-value k-point, away from Γ, VASP relaxed 20 defect structures with PBEsol, and then, with r²SCAN, the best at each charge that the defect held. A relaxation stops, often at its first step in the second functional, once it is predicted to gain under 4 meV more in the first or 8 meV in the second, and that gain is counted. One that runs out of steps may have up to 50 meV left. The size correction (after Kumagai and Oba) uses a static permittivity of 8.5 to 8.6 by axis.", "The remaining notes are on the crystal's structure and ground state.", "The gap in r²SCAN is typically 20 to 30% too narrow, by our tests."], "caution": "Some of these results are doubtful; see the notes after them.", "values": {"host_band_gap_eV": 3.38, "stable_charges": [1, 0, -2], "transition_levels": [{"charges": "+1/0", "above_valence_band_eV": 0.69, "below_conduction_band_eV": 2.69}, {"charges": "0/-2", "above_valence_band_eV": 3.24, "below_conduction_band_eV": 0.14}], "formation_energy_with_fermi_level_at_valence_band_top_eV": {"+1": 1.44, "0": 2.13, "-1": 5.76, "-2": 8.62}, "formation_energy_with_fermi_level_in_mid_gap_eV": 2.13, "growth_for_these_energies": {"favours_the_defect": "most", "chemical_potentials_from_elements_at_0_K_eV": {"S": 0.0}, "in_equilibrium_with": ["elemental S"]}, "opposite_growth": {"chemical_potentials_from_elements_at_0_K_eV": {"S": -1.96}, "in_equilibrium_with": ["elemental Zn"], "adds_to_formation_energy_eV": 1.96}, "unpaired_electrons": {"+1": 1, "0": 0, "-2": 0}, "capture_of_a_carrier": {"charge_before": 1, "captures": "electron", "zero_phonon_line_eV": 2.69, "relaxation_energy_eV": 0.45, "mean_phonon_energy_meV": 38, "huang_rhys_factor": 11.8, "classical_barrier_to_nonradiative_capture_eV": 2.79, "emission_peak_if_radiative_eV": 2.24, "emission_width_at_300_K_eV": 0.39}}, "structure": {"cell": {"a": 3.811, "c": 31.137}, "sites": [["Zn", "2a", 0, 0, 0], ["Zn", "2a", 0, 0, 0.2002], ["Zn", "2b", "1/3", "2/3", 0.1001], ["Zn", "2b", "1/3", "2/3", 0.4001], ["Zn", "2b", "1/3", "2/3", 0.8001], ["S", "2a", 0, 0, 0.0749], ["S", "2a", 0, 0, 0.2751], ["S", "2b", "1/3", "2/3", 0.1752], ["S", "2b", "1/3", "2/3", 0.475], ["S", "2b", "1/3", "2/3", 0.8751]], "relaxed_in": "r²SCAN", "starting_structure": "a measured one from the Crystallography Open Database"}, "ground_state": {"method": "r²SCAN", "program": "our DFT code", "energy_above_hull_meV_per_atom": 0, "magnetic_order": "none"}, "notes_on_the_results": {"notes": ["Aligned by the mean electrostatic potential, HSE06's valence-band top lies 0.46 eV below r²SCAN's, and its conduction-band bottom 0.20 eV above r²SCAN's, whose gap is 2.72 eV with the supercell's settings. Unless it is said below, a deep level stays put while those edges move, so its depth changes by that edge's shift.", "The level (0/−2) takes more than one electron at once (negative U), and there the charge −1 lies 0.39 eV higher.", "At a charge of −2, it has 4 Zn at 2.28 to 2.74 Å. At a charge of 0, it has 1 S at 2.04 Å and 2 Zn at 2.26 to 2.32 Å, and one S atom has moved 1.1 Å away from it. At a charge of +1, with one unpaired electron and 68% of the atoms' spin on two S, it has 1 S at 1.99 Å and 1 Zn at 2.32 Å, and one S atom has moved 1.1 Å away from it.", "At a charge of +2 it or the atoms near it can rearrange, but the best such structure that was found misses being stable by 0.68 eV where it comes nearest: it has 1 S at 1.99 Å and 2 Zn at 2.32 to 2.41 Å, and one S atom has moved 1.1 Å away from it.", "At a charge of +1 the defect can capture an electron from the conduction-band bottom, which frees 2.69 eV. The atoms then move, by 3.2 amu^½ Å in mass-weighted distance, and give 0.45 eV to phonons, so the emission peaks at 2.24 eV. Of that relaxation, 0.04 eV is the correction for the cell's size, mostly for the ions' polarisation beyond it. The motion and its forces are only those within the cell. By the forces that set off that motion, the phonons' mean energy is 38 meV, and so the Huang–Rhys factor is 12. That makes the band 0.31 eV wide at half its height in the cold, and 0.39 eV at 300 K. The two states' parabolas cross 2.8 eV up, which is the classical barrier to capture without light. Any error in HSE06's gap passes into these energies. Stiff modes rule the phonons' mean energy, so the Huang–Rhys factor is a lower bound. In our tests in GaN, this method's emission peaks were 0.15 to 0.9 eV too low.", "That near the conduction-band bottom, and at so high a charge, (0/−2) may not lie in the gap at all, given the error of the correction for the cell's size.", "These numbers aren't settled, and are only for information. With the Fermi level at the valence-band top, the formation energy came out at 2.12 eV at a charge of +2.", "The level (0/−2) lies inside r²SCAN's own conduction band, and would leave the gap if it moved with that edge to HSE06's. Each charge's spin was chosen at a k-point that splits degenerate levels, and in PBEsol unless another came close there, so a higher one may be the true one. Only its likeliest places were calculated, so a lower one may have been missed. Only the nearest neighbours are listed, so longer bonds may be left out. HSE06 often makes so wide a gap too narrow, by a few tenths of an eV or, in the widest, by over 2 eV, so levels may lie further from one edge or both than is given, and one just inside the true gap may be missed. The edges' error also passes into the formation energies of charged states, and of those with a shallow or localised carrier.", "Another form of this crystal is 1 meV per atom lower, so this one may be unstable to a distortion that this supercell can't hold."]}, "run_times": {"this_property": ["Our DFT code, r²SCAN single point (20 atoms, 36 k-points): 9 s on 4 vCPUs (AMD EPYC).", "Our DFT code, HSE06 single point (20 atoms, 36 k-points): 36 s on 16 vCPUs (AMD EPYC).", "Our DFT code, r²SCAN single point with band energies (20 atoms, 64 k-points, bands at 4 k-points): 15 s on 4 vCPUs (AMD EPYC).", "Our DFT code, r²SCAN DFPT Γ-point phonons, permittivity and Born charges with their ground state (20 atoms, 49 k-points, further k-points of its own for the field's response): 92 s on 16 vCPUs (AMD EPYC).", "pydefect, finite-size charge corrections, 29 runs: 2 to 39 s each on 4 vCPUs, summing to 3.0 min.", "Its runs, timed or not, include those on the perfect crystal, and any on an element, but not those behind its hull of competing phases."]}}